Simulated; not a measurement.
{"formula": "K2BiInS4", "space_group": "P2/m", "property": "band gap", "method": {"name": "HSE06, without phonons or spin–orbit coupling, but for the values that name the coupling", "program": "dft", "known_error": "In our tests on 150 semiconductors to which it gave 1 to 4 eV, HSE06 missed the measured gap by 0.3 eV on average, and was up to about 1 eV too narrow in ionic ones."}, "notes": ["HSE06's band edges were sought on its k-mesh, at points where the ground state's bands lie at or near their edges, and where its own levels pointed to a narrower gap. So a place that symmetry doesn't fix is usually taken from those bands, and is only rough.", "The change that spin–orbit coupling makes to the gap is from HSE06 made self-consistent with it.", "Coordinates of k are in the reciprocal axes of the conventional cell."], "values": {"band_gap_eV": 2.14, "gap_type": "indirect", "valence_top_at": "near k = (0.5, 0.1, 0)", "conduction_bottom_at": "Γ", "least_direct_gap_eV": 2.84, "least_direct_gap_at": "zone-boundary point k = (0.5, 0, 0)", "band_gap_with_spin_orbit_eV": 2.1, "least_direct_gap_with_spin_orbit_eV": 2.4}, "structure": {"cell": {"a": 6.962, "b": 3.989, "c": 7.642, "beta": 107.45}, "sites": [["K", "1a", 0, 0, 0], ["K", "1e", 0.5, 0.5, 0], ["Bi", "1f", 0, 0.5, 0.5], ["In", "1g", 0.5, 0, 0.5], ["S", "2m", 0.2518, 0, 0.7089], ["S", "2n", 0.2805, 0.5, 0.2994]], "relaxed_in": "r²SCAN+rVV10", "starting_structure": "a calculated one from the Alexandria database"}, "ground_state": {"method": "r²SCAN+rVV10", "program": "dft", "energy_above_hull_meV_per_atom": 22, "band_gap_eV": 1.71, "band_gap_with_spin_orbit_eV": 1.68, "magnetic_order": "none"}, "run_times": {"this_property": ["HSE06 single point with band energies, 2 runs (8 atoms): 9 s (30 k-points, bands at 2 k-points) and 24 s (50 k-points, bands at 8 k-points) on 16 vCPUs (Intel Xeon).", "HSE06+SOC single point with band energies (8 atoms, 30 k-points, bands at 2 k-points): 1.7 min on 16 vCPUs (Intel Xeon).", "Together these used 35 vCPU-minutes."]}}